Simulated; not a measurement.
{"formula": "Ca2MnGa3", "space_group": "P6_3/mmc", "property": "Bader charges", "method": {"name": "r²SCAN, with Bader's analysis of the density", "program": "our DFT code", "known_error": "In our tests on over 100 crystals, our DFT code's and VASP's mean charges of an element differed by 0.01 e in the median, and by about 0.3 e at most, in perchlorates, where our DFT code's match a calculation with all the electrons."}, "notes": ["A Bader charge is not an oxidation state: in a salt it's usually smaller, and in an alloy it also counts how the atoms share the space.", "Our own script averages the atoms' charges, and gives any maximum of the density on a bond between two like atoms of a non-metal or metalloid to those atoms.", "Electrons between the atoms, as in an electride, count as an atom's unless the density has a maximum there.", "The remaining notes are on the crystal's structure and ground state.", "r²SCAN can give a metal moments that are too large, or that the real one lacks, and can choose the wrong order."], "caution": "The crystal's structure or ground state is in some doubt; see the notes after the results.", "values": {"mean_charges_e": {"Ca": 1.3, "Mn": 0.04, "Ga": -0.88}, "mean_basin_volumes_Å3": {"Ca": 14.4, "Mn": 18.3, "Ga": 24.6}}, "structure": {"cell": {"a": 5.681, "c": 8.645}, "sites": [["Ca", "4f", "1/3", "2/3", 0.0584], ["Mn", "2a", 0, 0, 0], ["Ga", "6h", 0.8349, 0.6698, 0.25]], "relaxed_in": "r²SCAN", "starting_structure": "a calculated one from the Alexandria database"}, "ground_state": {"method": "r²SCAN", "program": "our DFT code", "energy_above_hull_meV_per_atom": 18, "magnetic_order": "antiferromagnetic"}, "notes_on_the_results": {"notes": ["The remaining notes are on the crystal's structure and ground state.", "A non-collinear magnetic order, of which none was calculated, is likely to be lower.", "In its magnetic order, a distortion strains the crystal by up to 0.3% and shifts atoms by up to 0.03 Å, which is averaged out in the structure that is given."]}, "run_times": {"this_property": ["Our DFT code, r²SCAN single point with Bader charges (24 atoms, 200 k-points, spin-polarised): 1.8 min on 16 vCPUs (Intel Xeon)."]}}